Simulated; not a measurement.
{"formula": "TlPbYBr6", "space_group": "P-31c", "property": "refractive index and optical absorption", "method": {"name": "r²SCAN with spin–orbit coupling, by independent particles, with the shift that would give HSE06's gap without the coupling, and without excitons, local fields or phonons", "program": "dft", "known_error": "In our tests it missed 15 measured gaps of compounds of Tl, Pb or Bi by 0.4 eV on average, mostly too low, and eight refractive indices were 4% too high."}, "notes": ["Each transition is smeared by 0.1 eV, which limits how well an onset is placed.", "In our tests on five halides of Tl or Pb, HSE06's gap with the coupling was 0.4 to 1.0 eV narrower than the measured one.", "The remaining notes are on the crystal's structure and ground state.", "The gap of a halide in r²SCAN+rVV10 is typically 25 to 35% too narrow, by our tests.", "With spin–orbit coupling a gap in r²SCAN+rVV10 is usually too narrow, so it needn't be nearer the real one than the gap without."], "values": {"refractive_index_at_long_wavelengths": 2.02, "electronic_permittivity": 4.1, "refractive_index_at_589_nm": 2.12, "refractive_index_at_589_nm_by_polarisation": {"across c": 2.14, "along c": 2.08}, "birefringence_at_long_wavelengths": 0.054, "birefringence_at_589_nm": 0.065, "abbe_number": 14, "onset_of_direct_absorption_at_1_per_μm_eV": 3.56, "onset_above_band_gap_eV": 0.02, "onset_of_direct_absorption_at_10_per_μm_eV": 3.89, "direct_absorption_at_589_nm_per_μm": 0, "efficiency_of_an_ideal_solar_cell_0.5_μm_thick_by_direct_absorption_percent": 1.0}, "structure": {"cell": {"a": 7.558, "c": 13.438}, "sites": [["Tl", "2b", 0, 0, 0], ["Pb", "2c", "1/3", "2/3", 0.25], ["Y", "2d", "2/3", "1/3", 0.25], ["Br", "12i", 0.022, 0.3781, 0.6283]], "relaxed_in": "r²SCAN+rVV10", "starting_structure": "a calculated one from the Alexandria database"}, "ground_state": {"method": "r²SCAN+rVV10", "program": "dft", "energy_above_hull_meV_per_atom": 37, "magnetic_order": "none"}, "notes_on_the_results": {"notes": ["Every transition is moved up by 0.40 eV, which without the coupling would make the least direct gap 4.32 eV, as in HSE06. The coupling narrows r²SCAN's least direct gap by 0.78 eV, to 3.15 eV, which the shift makes 3.55 eV. The band gap is taken as 3.55 eV too, since the change in r²SCAN's would leave the one in HSE06 at 3.56 eV, above that direct gap.", "All polarisations reach 1 per μm together, at 3.56 eV.", "Up to 11 eV, the mean ε₂, smoothed by 0.1 eV, has peaks of 3.4 at 4.1 eV and 5.7 at 5.1 eV.", "Without the coupling, by the same functional and shift, absorption would reach 1 per μm at 4.39 eV, which is 0.07 eV above its band gap of 4.32 eV; the spread between polarisations would be 0.16 eV; the index at 589 nm would be 2.07; the Abbe number would be 17.9; a film's efficiency would be 0.0%."]}, "run_times": {"this_property": ["r²SCAN single point, 2 runs (18 atoms): 20 s (18 k-points) and 32 s (75 k-points) on 4 vCPUs (Intel Xeon).", "r²SCAN single point with band energies, 4 runs (18 atoms, 18 k-points): from 6 s (bands at 19 k-points) to 12 s (bands at 21 k-points) on 16 vCPUs, summing to 34 s.", "HSE06 single point with band energies (18 atoms, 12 k-points, bands at 3 k-points): 24 s on 16 vCPUs (AMD EPYC).", "r²SCAN+SOC single point with band energies (18 atoms, 18 k-points, with a search for the band edges over many further k-points): 10 s on 16 vCPUs (AMD EPYC).", "r²SCAN+SOC single point with independent-particle optics (18 atoms, 48 k-points, 1,296-point k-mesh for the optics, 404 bands): 12 min on 16 vCPUs (AMD EPYC).", "r²SCAN single point with independent-particle optics (18 atoms, 48 k-points, 1,296-point k-mesh for the optics, 202 bands): 60 s on 16 vCPUs (AMD EPYC).", "r²SCAN single point with independent-particle optics (18 atoms, 48 k-points, 202 bands, k·p interpolation between the k-points): 3.2 min on 4 vCPUs (Intel Xeon).", "Together these used 4.1 vCPU-hours."]}}